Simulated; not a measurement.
{"property": "core-level binding energies and their shifts (XPS)", "surface": "hydroxylated α-Al₂O₃(0001), with 15.3 bridging OH per nm²", "species": "F (fluorine atom), after a reaction on the surface. It has become HF (with H from the slab, with no bond to the surface). Within the slab 1 O–H bond opened.", "structure_from": "r²SCAN+rVV10 in our DFT code relaxed it, after a search with a learned potential. That search was for the whole adsorbate and met this product on the way, so other products may lie lower, and the barrier to it wasn't calculated. In that functional it lies at -1.84 eV from the clean slab and the free adsorbate.", "series": ["Core levels of the products of the adsorption of single atoms on hydroxylated α-Al₂O₃(0001), with 15.3 bridging OH per nm², changing the element", "Core levels of the products of the adsorption of the radicals CH3, NH2, OH and F on hydroxylated α-Al₂O₃(0001), with 15.3 bridging OH per nm², changing the element", "Core levels of the products of the adsorption of F on hydroxylated crystalline oxides, changing the oxide", "Core levels of the products of the adsorption of F on hydroxylated Al₂O₃, changing its form and face", "Core levels of the products of the adsorption of F on the metals, nitrides and oxides that meet in selective deposition, changing the surface", "Core levels of the products of the adsorption of F on α-Al₂O₃(0001), changing how the surface is ended"], "slab": "The slab was cut from the bulk crystal, with 4 Al–O₃–Al layers, of which the lowest is held. Each outer Al was replaced by three H. Its back is bare and relaxed. Here its cell has 49 Al, 84 O, 21 H and F in all, on 1.37 nm², which makes 0.73 of the added species per nm².", "definition": "A binding energy is the energy that takes one electron out of that atom's core shell, with the other electrons relaxed and the nuclei held, as in the main line of an X-ray photoelectron spectrum (XPS). It counts from the clean face's vacuum level, with the substrate's own lines held where they are on the clean face, as spectra are aligned in practice. A measured spectrum counts from the sample's Fermi level, and so lies several eV lower, so it's the distances between the lines here, the substrate's included, that compare with one. A shift is this line less the other, so that a positive one is a higher binding energy. Its initial-state part is the change in the depth of the shell's Kohn–Sham level without a hole, and its final-state part is the rest, which is negative where the hole is better screened. Satellites, multiplets and vibrations are left out.", "method": "Plane-wave PAW DFT in VASP 6.6.1, in r²SCAN, HSE06 and PBEsol, all on that one structure, with a cutoff of 450 eV, real-space projectors, Gaussian smearing of 0.05 eV, the Γ point, and the Coulomb kernel cut off across the vacuum. The PAW files are Al_GW, O, H and F. Each energy is the difference of two self-consistent total energies, with and without the hole (ΔSCF). The hole is spherical and has no spin, and the rest of the core is frozen. The runs are spin-polarised, with the total moment held at 1 μB. The electron leaves the slab. Our own classical correction turns the thin slab, with a hole in every cell, into a thick solid with one hole. It treats the hole as a charge in a layered dielectric (after Komsa and Pasquarello, Phys. Rev. Lett. 110, 095505, 2013), whose permittivity is the slab's own answer to a field in r²SCAN. With a hole the bands' fillings are held, with few or no empty bands, so VASP's warnings of too few bands and of their order are expected. The energy is minimised until a step gains under 3 meV, or for at most 21 steps (twice, if those still gain over 30), in PBEsol from the ground state's orbitals, and then in each other functional from the last one's. That aims at the state which grows out of the ground state, though where the hole pulls an empty level down, electrons can drift into it. Charges are Bader's, from critic2, and count the hole's own. They're only a rough guide to a shift, since a hole makes its atom's basin swell, and the border between two atoms of one element moves easily. So a species' gain of Bader electrons overstates what the hole draws from the slab, most of all where its atom is bonded to the surface. A bond here is a distance within about 0.4 Å of the sum of two covalent radii.", "scale": "The calculation gives only differences, so each functional is made to match one measured line of each element, which no shift depends on: F 1s at 694.31 eV in HF gas (as given by Beach, 1985); O 1s at 539.9 eV in H2O gas (as given by Ozaki et al., 2016); Al 2p3/2 at 72.7 eV from the Fermi level in aluminium (as given by Preobrajenski et al., 2021), with HSE06 made to match r²SCAN on AlCl3 gas instead. ", "known_errors": "Our lab check was on OH, water and small molecules on oxides, half of them on TiO₂. r²SCAN missed 14 measured shifts between two lines of one element in one sample by 0.30 eV on average, or 11% of their mean size (HSE06 by 0.31 eV and PBEsol by 0.29 eV), and by 1.1 at most, and had the right sign in 14 of the 14 of 0.2 eV or more. It missed 4 distances between lines of unlike elements by 0.34 eV on average, or 0.16% (HSE06 by 0.26 eV and PBEsol by 0.53 eV), and by 0.5 at most. That met our own marks. It had no case like this one, with such a species on this sort of substrate, so these values' errors may be larger. The scale of Al is set in a metallic crystal, and carries over to other materials less well. On such scales r²SCAN's binding energies of gases were off from measurements by -0.1 to +0.1 eV for Sn, -1.2 to -0.3 eV for Ti, -1.1 to -0.3 eV for Cr, +0.3 to +0.4 eV for Fe and +0.2 to +0.9 eV for Co (at most 0.3%), and no other element was tested. A distance between such a line and another element's has that error too, and shifts between like compounds should be surer. On the molecules by which we chose the PAW files, r²SCAN's shifts differed on average from those of all-electron PySCF, whose whole core relaxes, by 0.03 eV for F (3%; 8 molecules; 0.01 eV in the final-state part alone), 0.03 eV for O (2%; 8 molecules; 0.05 eV in the final-state part alone) and 0.15 eV for Al (6%; 6 molecules; 0.09 eV in the final-state part alone). In tests on a few insulators and semiconductors, a line moved by 0.03 eV on average and 0.16 at most with the holes twice as far apart, at the same coverage (21 holes, in PBEsol); by 0.03 eV on average and 0.10 at most with a thicker slab (9 holes, in PBEsol); by 0.01 eV on average and 0.08 at most with a finer k-mesh (15 holes, in PBEsol); by 0.03 eV on average and 0.13 at most with a cutoff of 600 eV and exact projectors (9 holes, in r²SCAN). Between our thin slabs of one compound, the distance of the substrate's own lines from each other varies by up to about 0.4 eV (0.7 in SrTiO₃). No shift of a surface species from a free molecule was checked against measurements, and such a one also has the error of the face's vacuum level. The lines are for this coverage, and include the field of the species in the other cells. In three PBEsol tests outside metals, a quarter of the coverage moved a line by 0.14 to 0.37 eV, or 14 to 27% of the species' change to the vacuum level. A line also depends on its structure: bonds 0.02 Å shorter moved one molecule's Hf 4f by 0.22 eV.", "substrate": {"about": "Its own lines are of a hole on one atom near the clean slab's middle, which is only 4 Å under its outermost atoms, moved by their initial-state shifts to the mean of that element's atoms there.", "binding_energy_eV": {"Al 2p3/2": {"r²SCAN": 77.52, "HSE06": 77.42, "PBEsol": 77.28}, "O 1s": {"r²SCAN": 534.24, "HSE06": 534.16, "PBEsol": 534.34}}, "standard_deviation_of_those_atoms'_levels_in_r²SCAN_eV": {"Al": 0.13, "O": 0.04}, "electronic_permittivity_in_the_slab's_middle_in_r²SCAN": 3.2, "change_of_the_vacuum_level_from_the_clean_face's_in_r²SCAN_eV": 0.67}, "lines": [{"line": "F 1s", "atom": "F1", "which_is": "F in HF (which has no bond to the surface), bonded to H", "atoms_like_it_with_itself": 1, "bond_lengths_ang": {"H": [0.97]}, "hydrogen_bonds": ["accepted from O, 2.06 Å from the H", "donated to O, 1.54 Å from the H"], "height_over_the_clean_face's_outermost_heavy_atom_ang": 2.2, "binding_energy_eV": {"r²SCAN": 689.69, "HSE06": 689.9, "PBEsol": 689.35}, "shifts": [{"from": "free HF's F bonded to H", "eV": {"r²SCAN": -4.62, "HSE06": -4.41, "PBEsol": -4.96}, "initial-state_part_in_r²SCAN_eV": -2.18, "final-state_part_in_r²SCAN_eV": -2.44}], "in_r²SCAN": {"bader_charge_without_and_with_the_hole_e": [-0.83, -0.01], "species'_gain_of_bader_electrons_with_the_hole": 0.17, "correction_for_the_hole's_images_already_included_eV": 2.36}}, {"line": "O 1s", "atom": "O2", "which_is": "surface O bonded to 2 Al", "atoms_like_it_with_itself": 1, "bond_lengths_ang": {"Al": [1.84, 1.95]}, "hydrogen_bonds": ["accepted from O, 2.25 Å from the H", "accepted from F, 1.54 Å from the H"], "height_over_the_clean_face's_outermost_heavy_atom_ang": 0.0, "doubt": "Its energy was slow to settle, probably as electrons drifted into a level that the hole pulls down. So every functional's value may include some or all of that transfer, and a measured line may be split, or lie higher. The atom has a moment, so its measured line is split by the hole's spin, and this is only about the mean of those parts.", "binding_energy_eV": {"r²SCAN": null, "HSE06": null, "PBEsol": null}, "why_null": {"PBEsol": "Its electrons didn't reach self-consistency."}}], "agreement_of_the_functionals": {"shifts_whose_sign_they_agree_on": 1, "shifts_whose_sign_they_disagree_on": 0, "their_mean_span": "0.55 eV, or 12% of the shifts' mean size"}, "clean_face's_top_atoms'_binding_energies_in_r²SCAN_eV": ["O bonded to H and 2 Al, 0.0 Å deep: 535.89", "O bonded to 4 Al, 2.2 Å deep: 534.48"], "structure": {"about": "In Å, with z along the outward normal. The atoms with lines are numbered, and the rest of the species and the slab's nearest atoms follow.", "cell_ang": [[12.576, 0.0, 0.0], [-6.288, 10.891, 0.0], [0.0, 0.0, 19.0]], "atoms": ["F1 0.00 0.00 0.00", "O2 0.85 -0.83 -2.21", "H 0.37 -0.34 -0.83", "Al 1.98 0.31 -3.10", "Al 1.04 -2.31 -3.45", "H -0.79 1.38 -1.31", "H -1.40 -0.62 -2.14", "H 0.07 -2.92 -1.36", "O 2.40 -2.78 -2.19", "O 2.23 -1.15 -4.36", "O -1.00 1.34 -2.25", "O -0.12 -3.26 -2.23", "H 3.14 -2.15 -2.15", "O 0.56 0.74 -4.33", "O 3.48 -0.19 -2.24", "O -0.54 -1.86 -4.34", "O 1.54 1.82 -2.19", "O -2.09 -1.30 -2.18", "H 3.60 0.04 -1.32", "Al -1.67 -2.81 -3.08", "Al -0.75 -0.24 -5.20", "Al 0.16 2.35 -3.40", "H 2.28 2.44 -2.14"]}, "run_times": ["the ground state of a slab in VASP, in PBEsol and then r²SCAN and then HSE06, with its answer to a field (155 atoms): 1,939 s on 16 vCPUs (Intel Xeon).", "a core hole of a slab in VASP, in PBEsol and then r²SCAN and then HSE06, 2 runs (155 atoms): 2,105 to 2,161 s each on 16 vCPUs (AMD EPYC).", "a core hole of a slab in VASP, in r²SCAN and then HSE06 (155 atoms): 1,689 s on 16 vCPUs (Intel Xeon)."]}